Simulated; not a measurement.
{"formula": "KV2O4(IO3)3", "space_group": "Ima2", "property": "relaxed structure and ground state", "method": {"name": "vdW-DF2", "program": "VASP 6.6.1", "in_general": "The crystal is relaxed with density functional theory in VASP, a plane-wave PAW code, using vdW-DF2, a nonlocal van der Waals functional, with spin. DFT starts from a learned potential's guess (PET-MAD or PET-OMat) where that lies near the starting structure, and from the starting structure too where the guess goes far. A few collinear magnetic orders are tried wherever a moment survives, and the relaxation keeps the starting symmetry unless such an order lowers it. All this is at 0 K, for perfectly ordered crystals, without zero-point energy, spin–orbit coupling or a Hubbard U. VASP gives the energies, forces and stresses, and our own optimiser moves the atoms and the cell, with the stress corrected for the finite cutoff."}, "values": {"volume_Å3_per_atom": 16.42, "density_g_per_cm3": 3.88, "formation_energy_eV_per_atom": -1.347, "band_gap_eV": 1.6, "least_direct_gap_eV": 1.6, "magnetic_order": "none"}, "structure": {"cell": {"a": 14.1, "b": 10.665, "c": 8.298}, "sites": [["K", "4b", 0.25, 0.1059, 0.0075], ["V", "8c", 0.1292, 0.0177, 0.4577], ["I", "4b", 0.25, 0.714, 0.2146], ["I", "8c", 0.0122, 0.244, 0.2283], ["O", "4a", 0, 0, 0.4985], ["O", "4b", 0.25, 0.52, 0.8803], ["O", "4b", 0.25, 0.6467, 0.4177], ["O", "8c", 0.0394, 0.1618, 0.9071], ["O", "8c", 0.1039, 0.1104, 0.2548], ["O", "8c", 0.0971, 0.6573, 0.7923], ["O", "8c", 0.1474, 0.6173, 0.1287], ["O", "8c", 0.1533, 0.1382, 0.5748]], "relaxed_in": "vdW-DF2", "starting_structure": "a measured one from the Crystallography Open Database", "before_relaxation": {"space_group": "Ima2", "cell": {"a": 14.136, "b": 10.201, "c": 8.064}, "sites": [["K", "4b", 0.25, 0.1102, 0], ["V", "8c", 0.1285, 0.0163, 0.4576], ["I", "4b", 0.25, 0.7178, 0.2138], ["I", "8c", 0.0088, 0.2446, 0.2306], ["O", "4a", 0, 0, 0.5167], ["O", "4b", 0.25, 0.5158, 0.8722], ["O", "4b", 0.25, 0.6489, 0.4195], ["O", "8c", 0.0384, 0.1574, 0.9034], ["O", "8c", 0.0968, 0.111, 0.2551], ["O", "8c", 0.0973, 0.6564, 0.8021], ["O", "8c", 0.1522, 0.6196, 0.1287], ["O", "8c", 0.1542, 0.1411, 0.5747]]}}, "measured": ["Measured at an unlisted temperature: a = 14.136 Å, b = 10.201 Å and c = 8.064 Å (Sun et al., Journal of the American Chemical Society, 2011; COD 4105915). The relaxed volume is 7.3% larger. In the measured cell, the relaxed fractional coordinates put every atom within 0.14 Å of its measured place."], "notes_on_the_results": {"notes": ["Relaxed KV₂O₄(IO₃)₃: space group Ima2, 38 atoms in the primitive cell, 16.42 Å³ per atom, 3.88 g/cm³", "Neighbours: K has 7 O at 2.79 to 3.14 Å [1 more O at 3.37 Å]. V has 6 O (1 at 1.65, 4 at 1.86 to 2.04 and 1 at 2.36 Å) [VO₆ octahedron, uneven bonds, angles 79 to 101°]. I1 and I2 have 3 O at 1.83 to 1.94 Å [IO₃ trigonal pyramid]. O1 has 2 V at 1.86 Å (159° apart). O2 has 2 V at 1.86 Å (132° apart). O3 has 1 I at 1.83 Å and 1 K at 2.79 Å. O4 has 1 I at 1.83 Å and 1 K at 3.14 Å. O5 has 1 I at 1.94 Å, 1 V at 1.98 Å (I–O–V 126°) and 1 K at 2.91 Å. O6 has 1 I at 1.87 Å and 1 V at 2.36 Å (I–O–V 135°). O7 has 1 I at 1.91 Å and 1 V at 2.04 Å (I–O–V 137°). O8 has 1 V at 1.65 Å and 1 K at 3.10 Å. The shortest V–V distance is 3.41 Å.", "Formation energy: −1.347 eV per atom, from bcc K (space group Im-3m), bcc V (space group Im-3m), solid I₂ (space group Cmce) and O₂ molecules.", "Magnetism: no moments survive from a start with parallel spins.", "Band gap (vdW-DF2): 1.60 eV, direct, at the zone-boundary point k = (1, 0, 0). The valence bands are as high at a point near k = (0.67, 0, 0), to within 0.01 eV. Here k is in the reciprocal axes of the conventional cell."]}, "run_times": {"this_calculation": ["The learned potential PET-OMat, first guess at the structure, which DFT may not use (38 atoms): 9 s on 4 vCPUs (Intel Xeon).", "VASP, vdW-DF2 single point, 2 runs (38 atoms): 7.3 min (16 k-points, spin-polarised, light settings) and 9.7 min (45 k-points) on 32 vCPUs (AMD EPYC).", "The learned potential PET-OMat, finite-difference Hessian to precondition DFT's relaxation (38 atoms): 12 s on 4 vCPUs (Intel Xeon).", "VASP, vdW-DF2 relaxation (38 atoms, 16 k-points, 5 steps): 15 min on 32 vCPUs (AMD EPYC).", "VASP, vdW-DF2 single point with band energies (38 atoms, 3×3×3 k-mesh, bands at 52 k-points): 22 min on 32 vCPUs (AMD EPYC).", "Together these used 29 vCPU-hours."]}}